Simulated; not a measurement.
{"formula": "K2Y4Cu4Se9", "space_group": "C2/m", "property": "phonon spectrum", "method": {"name": "harmonic phonons by finite displacements in r²SCAN", "program": "The DFT code for the forces and phonopy 4.13 for the interpolation, with our own scripts for the force constants and sums", "known_error": "In our tests of r²SCAN on insulators without moments, the highest optical frequency at Γ, without any longitudinal shift, was typically 1.3% from the measured one (91 crystals) and the entropy at 298 K 1.2% (62), with nine in ten within about 6 and 4%, but one soft polar mode was 30% too low."}, "notes": ["The force constants are from frozen waves at 6 distinct wavevectors, on a superlattice that is at least 8 Å across.", "The LO–TO splitting is from Born charges and ε∞ found by perturbation theory with r²SCAN.", "The optical frequencies at Γ are without the shift of the longitudinal modes.", "On a superlattice under 10 Å across the displacements may be off by 5% or more, since it has few of the long waves on which they rest.", "The sums over the modes are given whether or not the crystal survives to each temperature, and leave out anharmonicity and thermal expansion.", "An instability between the calculated wavevectors could be missed, as could a weak one to a uniform strain.", "The Debye temperature is that of a Debye spectrum with the same mean frequency, and can lie far from the usual one, which rests on the sound waves.", "The dispersion's lines are in the reciprocal axes of the conventional cell, and run from Γ up to the wave that doubles the primitive cell. A point with * is interpolated, which is least sure for the lowest branches, and can make a real mode imaginary. At ζ = 0 the longitudinal modes have their shift for that direction. On a superlattice under 10 Å across, a low mode with * can be off by half or more, as one was in our test of HfVGe.", "Wavevectors q are in the reciprocal axes of the conventional cell.", "The remaining notes are on the crystal's structure and ground state.", "r²SCAN puts Cu's and Ag's filled d levels too high, so such a compound's gap is typically 0.6 to 1.1 eV too narrow, and can close."], "structure": {"cell": {"a": 14.247, "b": 4.1, "c": 16.479, "beta": 109.28}, "sites": [["K", "4i", 0.0321, 0, 0.7679], ["Y", "4i", 0.2333, 0, 0.6041], ["Y", "4i", 0.3449, 0, 0.9445], ["Cu", "4i", 0.2405, 0, 0.2285], ["Cu", "4i", 0.4274, 0, 0.5295], ["Se", "2a", 0, 0, 0], ["Se", "4i", 0.1348, 0, 0.4238], ["Se", "4i", 0.3018, 0, 0.105], ["Se", "4i", 0.3548, 0, 0.7777], ["Se", "4i", 0.392, 0, 0.3704]], "relaxed_in": "r²SCAN", "starting_structure": "a calculated one from the Materials Project"}, "values": {"has_imaginary_modes": false, "highest_frequency_cm-1": 239, "optical_frequencies_at_gamma_cm-1": [36, 38, 51, 52, 60, 66, 68, 70, 77, 78, 80, 82, 83, 86, 89, 91, 91, 99, 101, 105, 106, 111, 112, 117, 120, 130, 131, 135, 140, 149, 149, 150, 154, 154, 157, 160, 165, 167, 170, 175, 176, 178, 179, 180, 181, 182, 184, 189, 192, 194, 203, 205, 221, 224], "highest_longitudinal_frequency_at_gamma_cm-1": 239, "frequencies_at_zone_boundary_cm-1": {"q = (0, 0, 1/2)": [22, 22, 24, 25, 39, 46, 55, 60, 62, 67, 70, 77, 78, 78, 82, 83, 86, 91, 92, 92, 100, 104, 105, 106, 108, 112, 114, 120, 129, 131, 136, 143, 149, 150, 154, 154, 155, 158, 160, 163, 169, 171, 176, 177, 178, 179, 180, 181, 184, 185, 193, 193, 200, 206, 213, 231, 237], "q = (1, 0, 0)": [38, 40, 41, 55, 56, 60, 60, 65, 66, 68, 71, 71, 75, 77, 80, 81, 86, 89, 90, 91, 95, 99, 102, 104, 105, 110, 119, 123, 128, 130, 131, 146, 148, 148, 150, 152, 153, 154, 157, 165, 166, 169, 172, 178, 179, 180, 180, 181, 183, 188, 190, 194, 208, 210, 219, 225, 229], "q = (1, 0, 1/2)": [41, 44, 46, 50, 56, 58, 62, 62, 66, 67, 69, 72, 73, 77, 80, 82, 83, 89, 90, 94, 94, 102, 103, 103, 105, 114, 115, 126, 130, 131, 136, 139, 146, 148, 150, 152, 153, 154, 156, 166, 167, 168, 169, 177, 178, 179, 180, 181, 183, 188, 193, 201, 203, 215, 220, 225, 226], "q = (1/2, 1/2, 1/2)": [57, 62, 64, 67, 71, 73, 77, 78, 80, 82, 84, 84, 89, 89, 91, 93, 94, 95, 98, 101, 107, 111, 115, 119, 121, 127, 127, 130, 136, 139, 143, 145, 150, 153, 154, 156, 159, 160, 161, 163, 164, 173, 173, 176, 176, 179, 184, 186, 186, 189, 191, 191, 197, 199, 201, 206, 211], "q = (1/2, 1/2, 0)": [59, 60, 66, 68, 74, 75, 76, 77, 79, 79, 80, 84, 88, 90, 92, 94, 95, 95, 99, 103, 107, 111, 114, 116, 119, 128, 131, 132, 133, 140, 143, 144, 151, 152, 154, 157, 158, 159, 161, 163, 164, 173, 173, 176, 178, 180, 183, 183, 186, 187, 189, 197, 197, 199, 204, 205, 209]}, "dispersion_cm-1": {"(ζ, 0, 0)": {"ζ = 0": [0, 0, 0, 36, 39, 51, 52, 60, 66, 69, 70, 77, 78, 81, 82, 83, 86, 89, 91, 92, 100, 101, 105, 106, 111, 112, 117, 120, 130, 131, 140, 141, 149, 150, 151, 154, 154, 157, 160, 166, 167, 174, 175, 178, 179, 180, 181, 181, 184, 185, 189, 194, 197, 205, 221, 224, 228], "ζ = 1/2*": [24, 29, 43, 44, 47, 51, 57, 59, 63, 70, 71, 75, 76, 80, 82, 83, 83, 89, 90, 92, 98, 103, 103, 106, 106, 111, 118, 122, 130, 131, 138, 143, 148, 149, 150, 153, 154, 154, 159, 165, 168, 170, 172, 178, 179, 180, 182, 182, 183, 186, 191, 194, 201, 212, 215, 225, 229], "ζ = 1": [38, 40, 41, 55, 56, 60, 60, 65, 66, 68, 71, 71, 75, 77, 80, 81, 86, 89, 90, 91, 95, 99, 102, 104, 105, 110, 119, 123, 128, 130, 131, 146, 148, 148, 150, 152, 153, 154, 157, 165, 166, 169, 172, 178, 179, 180, 180, 181, 183, 188, 190, 194, 208, 210, 219, 225, 229]}, "(0, ζ, 0)": {"ζ = 0": [0, 0, 0, 36, 39, 51, 52, 60, 66, 68, 70, 77, 78, 80, 82, 83, 86, 89, 91, 91, 99, 101, 105, 106, 111, 112, 117, 120, 130, 132, 135, 140, 149, 150, 151, 154, 157, 160, 165, 167, 170, 170, 175, 176, 178, 180, 181, 182, 185, 189, 192, 194, 203, 205, 221, 222, 224], "ζ = 1/2*": [57, 63, 64, 70, 72, 75, 75, 76, 78, 81, 82, 85, 88, 88, 92, 94, 96, 96, 100, 102, 104, 112, 112, 118, 120, 127, 129, 132, 137, 142, 143, 143, 150, 152, 155, 157, 159, 159, 162, 162, 164, 172, 174, 175, 179, 179, 183, 183, 186, 188, 190, 192, 198, 201, 204, 205, 210], "ζ = 1": [38, 40, 41, 55, 56, 60, 60, 65, 66, 68, 71, 71, 75, 77, 80, 81, 86, 89, 90, 91, 95, 99, 102, 104, 105, 110, 119, 123, 128, 130, 131, 146, 148, 148, 150, 152, 153, 154, 157, 165, 166, 169, 172, 178, 179, 180, 180, 181, 183, 188, 190, 194, 208, 210, 219, 225, 229]}, "(0, 0, ζ)": {"ζ = 0": [0, 0, 0, 36, 39, 51, 52, 62, 66, 69, 70, 77, 78, 81, 82, 83, 86, 89, 91, 91, 101, 101, 105, 106, 112, 112, 117, 120, 130, 131, 135, 140, 149, 150, 152, 154, 154, 158, 160, 166, 167, 172, 175, 178, 178, 179, 180, 181, 185, 189, 192, 194, 195, 205, 221, 224, 239], "ζ = 1/4*": [12, 12, 22, 33, 33, 51, 55, 60, 65, 67, 70, 77, 78, 78, 83, 83, 86, 90, 91, 92, 101, 103, 104, 106, 111, 111, 116, 120, 129, 131, 136, 142, 149, 150, 153, 154, 154, 158, 160, 164, 169, 171, 175, 178, 178, 179, 180, 181, 184, 187, 192, 194, 198, 205, 216, 228, 238], "ζ = 1/2": [22, 22, 24, 25, 39, 46, 55, 60, 62, 67, 70, 77, 78, 78, 82, 83, 86, 91, 92, 92, 100, 104, 105, 106, 108, 112, 114, 120, 129, 131, 136, 143, 149, 150, 154, 154, 155, 158, 160, 163, 169, 171, 176, 177, 178, 179, 180, 181, 184, 185, 193, 193, 200, 206, 213, 231, 237]}}, "density_of_states": {"bin_width_cm-1": 20, "percent_of_modes": [0, 1, 5, 13, 15, 11, 8, 12, 15, 13, 6, 1]}, "mean_frequency_cm-1": 130, "mean_frequency_by_element_cm-1": {"K": 111, "Y": 139, "Cu": 107, "Se": 141}, "debye_temperature_of_the_mean_frequency_K": 250, "widest_gap_cm-1": 0, "zero_point_energy_meV_per_atom": 24.2, "vibrational_free_energy_meV_per_atom": {"50 K": 23, "100 K": 18, "200 K": -6, "298 K": -41, "600 K": -193, "1000 K": -454}, "vibrational_entropy_J_per_K_mol_atoms": {"50 K": 5.0, "100 K": 15.0, "200 K": 29.7, "298 K": 39.1, "600 K": 56.2, "1000 K": 68.8}, "isochoric_heat_capacity_J_per_K_mol_atoms": {"50 K": 9.9, "100 K": 18.5, "200 K": 23.0, "298 K": 24.0, "600 K": 24.7, "1000 K": 24.9}, "isochoric_specific_heat_at_298_K_J_per_g_K": 0.327, "mean_on_site_force_constant_N_per_m": {"K": 30, "Y": 115, "Cu": 49, "Se": 104}, "rms_displacement_along_one_axis_at_298_K_Å": {"K": 0.144, "Y": 0.092, "Cu": 0.128, "Se": 0.095}, "rms_displacement_along_one_axis_at_0_K_Å": {"K": 0.065, "Y": 0.041, "Cu": 0.054, "Se": 0.043}, "rms_displacement_by_axis_at_298_K_Å": {"K": {"a": 0.143, "b": 0.129, "c": 0.171}, "Y": {"a": 0.097, "b": 0.086, "c": 0.092}, "Cu": {"a": 0.129, "b": 0.118, "c": 0.128}, "Se": {"a": 0.096, "b": 0.092, "c": 0.1}}}, "ground_state": {"method": "r²SCAN", "program": "dft", "energy_above_hull_meV_per_atom": 6, "magnetic_order": "none"}, "notes_on_the_results": {"notes": ["The zone's boundary is listed only where a wave doubles the cell. The softest mode there has 49% of its kinetic energy on Se, 25% on Cu and 23% on Y, and moves the atoms mostly along b.", "The spectrum has no gap wider than 6 cm⁻¹."]}, "run_times": {"this_property": ["r²SCAN single point, 64 runs: from 1.9 min (19 atoms, 168 k-points) to 14 min (38 atoms, 84 k-points) on 4 vCPUs, summing to 6.5 h.", "r²SCAN single point, 40 runs: from 4 s (19 atoms, 168 k-points) to 6 s (38 atoms, 84 k-points) on one H100 GPU, summing to 3.8 min.", "r²SCAN single point, 58 runs: from 44 s (19 atoms, 168 k-points) to 5.4 min (38 atoms, 84 k-points) on 16 vCPUs, summing to 2.0 h.", "r²SCAN DFPT permittivity and Born charges with their ground state (19 atoms, 60 k-points, 180-point k-mesh for the density and further k-points of its own for the field's response): 3.4 min on 16 vCPUs (AMD EPYC).", "phonopy, phonon spectrum and thermal properties from given force constants (19 atoms): 5 s on 4 vCPUs (AMD EPYC).", "phonopy, phonon density of states from given force constants (19 atoms): 3 s on 4 vCPUs (AMD EPYC).", "phonopy, phonon dispersion from given force constants (19 atoms): 1 s on 4 vCPUs (AMD EPYC).", "Together these used 59 vCPU-hours and 3.8 min of an H100."]}}